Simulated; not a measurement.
{"formula": "PtSb2", "space_group": "Pa-3", "property": "sound speeds, the Debye temperature, and rough estimates of the thermal conductivity", "method": {"name": "Christoffel's equation for sound, starting from the crystal as relaxed in vdW-DF2", "program": "VASP 6.6.1", "run_in": "vdW-DF2", "by_quantity": ["Debye temperature, longitudinal speed of sound, transverse speed of sound: vdW-DF2, from the elastic constants"], "in_general": "The elastic constants, from strained cells in the ground state's own method, give the speeds and the Debye temperature. Cahill's model gives the conductivity of a glass, and Slack's formula a rough one for the crystal, with no scattering calculated and the anharmonicity guessed from Poisson's ratio. In our test on 51 measured crystals, with r²SCAN's elastic constants, Slack's was typically off by a factor of 2.6, either way. The ground state's own program gives the stresses. Our own scripts fit the elastic constants to them, and apply the published formulas."}, "structure": {"cell": {"a": 6.815}, "sites": [["Pt", "4a", 0, 0, 0], ["Sb", "8c", 0.376, 0.376, 0.376]], "relaxed_in": "vdW-DF2", "starting_structure": "a measured one from the Crystallography Open Database"}, "values": {"longitudinal_sound_speed_of_a_polycrystal_in_km/s": 3.64, "shear_sound_speed_of_a_polycrystal_in_km/s": 2.04, "Debye_mean_of_the_sound_speeds_in_km/s": 2.24, "highest_sound_speed_in_any_direction_in_km/s": 3.98, "lowest_sound_speed_in_any_direction_in_km/s": 1.78, "acoustic_impedance_of_a_polycrystal_in_MRayl": 33.5, "Debye_temperature_from_the_elastic_constants_in_K": 224, "least_lattice_thermal_conductivity_at_300_K_by_Cahill's_model_in_W/(m_K)": 0.47, "lattice_thermal_conductivity_at_300_K_by_Slack's_formula_in_W/(m_K)": null}, "notes_on_the_results": {"notes": ["Sound, from the elastic constants by VASP's vdW-DF2: in a polycrystal 3.64 km/s lengthwise and 2.04 in shear, from a bulk modulus of 71.2 GPa, a shear modulus of 38.1 GPa and a density of 9.20 g/cm³. Its acoustic impedance is 33.5 MRayl.", "The three waves' speeds in km/s are 3.98, 1.78 and 1.78 along a. Over all directions they range from 1.78 to 3.98.", "Debye temperature: 224 K, from a mean speed of 2.24 km/s, which is over the single crystal's directions and weights the slowest waves most.", "Cahill's model gives 0.47 W/(m K) at 300 K for the conductivity that its lattice would have as a glass, which is roughly the least that it could have.", "In vdW-DF2 it is a metal, whose electrons carry and scatter heat, so Slack's estimate is left out."]}, "run_times": {"this_calculation": ["The learned potential PET-OMat, finite-difference Hessian to precondition DFT's relaxation, 2 runs (12 atoms): 9 s each on 4 vCPUs (AMD EPYC).", "VASP, vdW-DF2 relaxation in a fixed cell for the elastic constants, 2 runs (12 atoms, 9×9×9 k-mesh, 4 steps): 71 to 95 min each on 16 vCPUs (AMD EPYC).", "Together these used 44 vCPU-hours."]}}